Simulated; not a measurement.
{"formula": "CoFe5(PO4)6", "space_group": "R3", "property": "Bader charges", "method": {"name": "r²SCAN+U (U = 2.3 eV on Co and 2.5 eV on Fe), with Bader's analysis of the density", "program": "our DFT code", "known_error": "In our tests on over 100 crystals, our DFT code's and VASP's mean charges of an element differed by 0.01 e in the median, and by about 0.3 e at most, in perchlorates, where our DFT code's match a calculation with all the electrons."}, "notes": ["A Bader charge is not an oxidation state: in a salt it's usually smaller, and in an alloy it also counts how the atoms share the space.", "Our own script averages the atoms' charges, and gives any maximum of the density on a bond between two like atoms of a non-metal or metalloid to those atoms.", "The remaining notes are on the crystal's structure and ground state.", "In our tests on oxides, the gap in r²SCAN with a U missed measured ones by 0.5 eV on average, and was about as often too wide as too narrow.", "r²SCAN+U can choose the wrong magnetic order, or give one to a crystal that really has none."], "structure": {"cell": {"a": 8.568, "c": 20.079}, "sites": [["Co", "3a", 0, 0, 0.0007], ["Fe", "3a", 0, 0, 0.1462], ["Fe", "3a", 0, 0, 0.2937], ["Fe", "3a", 0, 0, 0.5011], ["Fe", "3a", 0, 0, 0.6481], ["Fe", "3a", 0, 0, 0.7946], ["P", "9b", 0, 0.2977, 0.8983], ["P", "9b", 0.0348, 0.6667, 0.064], ["O", "9b", 0.0101, 0.1774, 0.5764], ["O", "9b", 0.0097, 0.8329, 0.075], ["O", "9b", 0.0118, 0.2057, 0.9611], ["O", "9b", 0.0107, 0.8063, 0.4595], ["O", "9b", 0.1393, 0.6773, 0.0019], ["O", "9b", 0.1425, 0.4613, 0.5032], ["O", "9b", 0.1667, 0.4883, 0.886], ["O", "9b", 0.1664, 0.6765, 0.3864]], "relaxed_in": "r²SCAN+U (U = 2.3 eV on Co and 2.5 eV on Fe)", "starting_structure": "a calculated one from the Alexandria database"}, "values": {"mean_charges_e": {"Co": 1.86, "Fe": 2.05, "P": 3.9, "O": -1.48}, "mean_basin_volumes_Å3": {"Co": 7.7, "Fe": 7.9, "P": 2.8, "O": 14.9}}, "ground_state": {"method": "r²SCAN+U", "program": "our DFT code", "energy_above_hull_meV_per_atom": 48, "magnetic_order": "ferrimagnetic", "kind_of_order_is_decided_in_this_method": false}, "run_times": {"this_property": ["Our DFT code, r²SCAN+U single point with Bader charges (36 atoms, 98 k-points, spin-polarised): 91 s on 16 vCPUs (AMD EPYC)."]}}